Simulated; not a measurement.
{"formula": "CaGa2O4", "space_group": "Pna2_1", "property": "surface energy and band edges", "of": {"face": "(1 0 0)", "termination": "O (out of 3 O), with 2 O (out of 3 O) at 0.98 Å and CaO at 1.20 Å beneath it as cut"}, "method": {"name": "r²SCAN on a slab, with HSE06 for the band edges that are marked so", "program": "dft", "known_error": "In our tests on ten faces, ionisation energies were on average 0.4 eV off in HSE06 and 0.8 in r²SCAN, and up to 1.1 and 1.7 too low (MgO), and seven faces' affinities 0.3 and 0.4 eV off on average, and up to 0.9 and 1.2; the surface energy is untested."}, "notes": ["Those differ slightly, which adds to the error of any difference between the runs, and can by itself fail a check.", "The cut parts groups that share a corner in the crystal, and leaves the bridging O on only one of them. Such a face may bond again in a way that wasn't found, and lie much lower.", "The band edges are the crystal's own, and leave out the face's states in the gap.", "The cut isn't flat, but goes round some atoms.", "The cut breaks 17.0 Ca–O (2.26 to 2.65 Å) and 5.7 Ga–O (1.85 to 1.88 Å) bonds per nm², for the two new faces together.", "The slab is bare and stoichiometric. A learned potential (PET-OMat) chose its cut and starting positions, from which r²SCAN relaxed it, with its middle held. A reconstruction may have been missed.", "The remaining notes are on the crystal's structure and ground state.", "The gap in r²SCAN is typically 20 to 30% too narrow, by our tests."], "caution": "Some of these results are doubtful; see the notes after them.", "values": {"surface_energy_J_per_m2": 1.23, "ionisation_energy_eV": 6.94, "electron_affinity_eV": 3.16, "ionisation_energy_hse06_eV": 7.73, "electron_affinity_hse06_eV": 2.86, "gap_at_face_eV": 3.14, "filled_surface_states_above_valence_top_eV": 0.64, "tensile_surface_stress_averaged_over_directions_N_per_m": 0.5, "outer_atoms_move_out_from_slab_middle_A": {"O": -1.05}}, "structure": {"cell": {"a": 10.329, "b": 7.727, "c": 9.133}, "sites": [["Ca", "4a", 0.1144, 0.0027, 0], ["Ca", "4a", 0.1796, 0.4933, 0.0482], ["Ga", "4a", 0.094, 0.6853, 0.6717], ["Ga", "4a", 0.1166, 0.2838, 0.6729], ["Ga", "4a", 0.129, 0.6917, 0.3448], ["Ga", "4a", 0.1517, 0.2399, 0.3458], ["O", "4a", 0.0314, 0.4764, 0.6081], ["O", "4a", 0.0423, 0.2404, 0.8529], ["O", "4a", 0.047, 0.1729, 0.1944], ["O", "4a", 0.0921, 0.1338, 0.5157], ["O", "4a", 0.1798, 0.6578, 0.8443], ["O", "4a", 0.1974, 0.4706, 0.3193], ["O", "4a", 0.2058, 0.7455, 0.5223], ["O", "4a", 0.2037, 0.7946, 0.1789]], "relaxed_in": "r²SCAN", "starting_structure": "a measured one from the Crystallography Open Database", "slab": {"atoms": 112, "thickness_A": 20.7, "surface_cell": {"a": 7.73, "b": 9.13, "gamma": 90.0}}}, "ground_state": {"method": "r²SCAN", "program": "dft", "energy_above_hull_meV_per_atom": 0, "magnetic_order": "none"}, "notes_on_the_results": {"notes": ["Relaxing forms new Ga–O bonds of 1.90 Å in place of severed ones.", "It moves O atoms by up to 2.2 Å, so the values are of a face that has rearranged, and may no longer end as it was cut.", "The surface energy isn't converged with thickness: a thinner slab gives 1.4 J/m².", "The gap at the face isn't converged with thickness: a thinner slab's is at most 2.16 eV.", "The surface stress isn't converged with thickness: a thinner slab gives 0.8 N/m.", "Another cut of this face gives 1.41 J/m²."]}, "run_times": {"this_property": ["The learned potential PET-OMat, first guess at the structure, which DFT may not use (56 atoms): 13 s on 4 vCPUs (Intel Xeon).", "The learned potential PET-OMat, screening and relaxations of candidate slabs, 5 runs: from 1.8 min (at most 128 atoms, 1 face) to 8.8 min (at most 128 atoms, 6 faces) on 16 vCPUs, summing to 27 min.", "r²SCAN relaxation in a fixed cell, 10 runs (cell with vacuum): from 24 s (56 atoms, 6 k-points, 5 steps) to 3.4 min (168 atoms, 4 k-points, 9 steps) on 16 vCPUs (AMD EPYC), summing to 18 min.", "r²SCAN single point, 20 runs: from 18 s (56 atoms, 24 k-points) to 13 min (168 atoms, 42 k-points, cell with vacuum) on 16 vCPUs (AMD EPYC), summing to 45 min.", "r²SCAN single point, 2 runs (56 atoms): 40 s (4 k-points, cell with vacuum) and 41 s (18 k-points) on 4 vCPUs (AMD EPYC).", "r²SCAN single point with band energies, 5 runs (cell with vacuum): from 3.3 min (112 atoms, 9 k-points, bands at 17 k-points) to 6.3 min (168 atoms, 6 k-points, bands at 12 k-points) on 16 vCPUs (AMD EPYC), summing to 24 min.", "r²SCAN single point with band energies, 2 runs (56 atoms, bands at 1 k-point): 31 s (8 k-points) and 41 s (12 k-points) on 4 vCPUs (AMD EPYC).", "HSE06 single point (56 atoms, 8 k-points): 54 s on 32 vCPUs (Intel Xeon).", "HSE06 single point, 2 runs (56 atoms, 4 k-points, cell with vacuum): 19 to 20 min each on 16 vCPUs (AMD EPYC).", "HSE06 single point (112 atoms, 2 k-points, cell with vacuum): 1.9 h on 32 vCPUs (AMD EPYC).", "Together these used 103 vCPU-hours.", "These runs were for 7 cuts of its faces together."]}}